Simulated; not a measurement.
{"formula": "Rb2Os3O5Cl7", "space_group": "C2/c", "property": "vacancy", "of": {"defect": "Cl vacancy", "site": ["Cl", "8f", 0.1482, 0.4393, 0.3237], "charge": 0}, "method": {"name": "r²SCAN supercell, relaxed in a fixed cell", "program": "dft", "known_error": "In 25 pure metals the vacancy's energy was 0.3 eV from the measured one on average and up to 1.1 eV off; no alloy or metallic compound was checked, and of magnetic compounds only two oxides, whose O vacancies were 0.3 and 0.9 eV too high."}, "notes": ["It is in an antiferromagnetic supercell of 102 atoms that repeats every 12.0 Å.", "In the compound the chemical potential of Cl is at most its element's, and wherever it is lower, the vacancy costs less by as much.", "An element's sites are numbered in the order in which the structure lists them.", "The values leave out spin–orbit coupling.", "The remaining notes are on the crystal's structure and ground state.", "Without a U, r²SCAN can turn an insulating oxide or halide with moments into a metal.", "r²SCAN can give a metal moments that are too large, or that the real one lacks, and can choose the wrong order."], "structure": {"cell": {"a": 16.961, "b": 8.518, "c": 10.511, "beta": 108.23}, "sites": [["Rb", "8f", 0.2153, 0.0438, 0.359], ["Os", "4e", 0, 0.443, 0.25], ["Os", "8f", 0.0014, 0.2108, 0.9578], ["O", "4a", 0, 0, 0], ["O", "8f", 0.0004, 0.2933, 0.1204], ["O", "8f", 0.0004, 0.4025, 0.8765], ["Cl", "4e", 0, 0.9171, 0.25], ["Cl", "8f", 0.1459, 0.2019, 0.6175], ["Cl", "8f", 0.1485, 0.2116, 0.0314], ["Cl", "8f", 0.1482, 0.4393, 0.3237]], "relaxed_in": "r²SCAN", "starting_structure": "a guess, made by putting other elements into another crystal's structure, and relaxing or resizing it with learned potentials"}, "values": {"formation_energy_with_its_atom_put_in_its_element_eV": 1.7, "the_same_with_no_atom_moved_eV": 2.21, "element_as": "Cl₂ molecules", "change_of_net_moment_muB": 1.0}, "ground_state": {"method": "r²SCAN", "program": "dft", "energy_above_hull_meV_per_atom": 0, "magnetic_order": "antiferromagnetic"}, "notes_on_the_results": {"notes": ["Of the sites that DFT relaxed, the cheapest is Cl4.", "Relaxing moves the nearest atom, Os, by 0.34 Å outwards.", "A learned potential (PET-OMat) gave DFT its first guesses, and found no other low minimum by pushing the atoms around this vacancy. Also relaxed: Cl4 from the undistorted crystal, 0.02 eV higher (its largest move is Os's 0.34 Å); Cl3, 0.23 eV higher (its largest move is Cl's 0.39 Å); Cl2, 0.28 eV higher (its largest move is Cl's 0.28 Å); Cl1, 0.96 eV higher. Part of that comparison is only on the relaxation's coarser k-points.", "The remaining notes are on the crystal's structure and ground state.", "Spin–orbit coupling takes the ground state's density of states at the Fermi level from 0.10 to 0.00 per eV per atom."]}, "run_times": {"this_property": ["The learned potential PET-OMat, relaxations of a supercell with a vacancy (101 atoms, 4 defect positions): 5.0 min on 16 vCPUs (AMD EPYC).", "r²SCAN relaxation in a fixed cell, 7 runs (8 k-points, spin-polarised): from 4.1 min (101 atoms, 7 steps) to 22 min (101 atoms, 17 steps) on 16 vCPUs, summing to 69 min.", "r²SCAN single point, 20 runs (spin-polarised): from 42 s (34 atoms, 81 k-points) to 14 min (101 atoms, 3×3×3 k-mesh) on 16 vCPUs, summing to 92 min.", "Together these used 44 vCPU-hours.", "Its runs, timed or not, include those on the perfect crystal, but not any shared ones behind its element's energy."]}}